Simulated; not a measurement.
{"film": "amorphous In–Ga–Zn oxide (In:Ga:Zn = 3:1:1)", "defect": "an oxygen vacancy", "series": "Oxygen vacancies in amorphous In–Ga–Zn oxide (In:Ga:Zn = 3:1:1), from site to site", "method": "Plane-wave PAW DFT in our DFT code, at the one k-point (¼, ¼, ¼) and at the film's own fixed lattice. r²SCAN found the structures, with the middle of a smooth cutoff at 330 eV in the searches and then at 540 eV. HSE06, DD-PBE0 and HISS are single points at those structures, at 510 eV. DD-PBE0 has 1/ε∞ = 0.26 of exact exchange, by the film's calculated ε∞, and HISS is a double range-separated hybrid. An even number of electrons was relaxed without spin, and then tested for a lower magnetic state in r²SCAN, but in the hybrids only at saddles with a narrow gap. \"HSE06, relaxed\" is no single point, but has each structure converged again in HSE06. At each charge DFT relaxed starting structures about the site, and for a full shell that stayed there a learned potential proposed more. The lowest form at the site was taken, which needn't be the lowest in the cell. Where hops were searched, it then settled, step by step, into any lower minimum that it reaches with its electrons kept, either over less than 0.2 eV or, if that minimum is no hop away, by a way no higher than its lowest hop. Values are for the settled form unless they say otherwise. A vacancy lies at that O site of the perfect film which is left over when all O are matched to those by the least movement, so it can move while trapped electrons stay on some of the same metals. An ionised one often settles at another site, and its main level then includes that move. Annealing, which wasn't done, would let an ionised one find lower sites and the glass close up further about it, and so raise its levels. A formation energy has the Fermi level at the conduction edge, counts O from ½O₂ and H from ½H₂ at rest, and has Kumagai and Oba's correction for a charge's images. A level (q/q′) is the Fermi level at which those charges tie. Levels are counted from the same method's conduction edge in the perfect cell, with its atoms at rest, so a negative one is in the gap and a positive one in the band. That edge is at Γ, from a 2×2×2 mesh. Electrons that spread over more than a quarter of the atoms are the band's, and give no value. Atoms' shares and charges, lengths and harmonic wavenumbers are r²SCAN's. A free energy adds the ideal gas and three modes for each atom that comes or goes, and no other change in the film's vibrations or edges. To see whether the glass itself had relaxed, each full shell's form was undone, with any missing O put back in the best of up to 25 holes. A form one hop away wasn't, and may include such a gain. It's the end of one of the lowest few hops, and others may end lower. In, Ga and Zn count as bonded to O within 2.65, 2.35 and 2.5 Å, and to H within 2.45, 2.2 and 2.25. A bond to O is broken or made if it passes that by 0.15 Å on both sides. Coordinates are in Å from the O, the vacant site, the H or the middle of two H.", "film's_making": "The film is modelled by 8 cubic, periodic and stoichiometric cells of 168 atoms, with no surface and no hydrogen of their own. A learned potential cooled each from a melt, at 10 K/ps from 1,900 to 700 K, at no pressure. r²SCAN relaxed the cells to zero pressure, though a cube keeps a shear stress of about 1 GPa, and aged them: it put a vacancy (neutral, and +2) or a proton at each O, or a hydride beside each metal atom, relaxed, undid that and relaxed again, and kept any form that was over 0.04 eV lower with no O–O or metal–metal bond. A wider search can still find lower ones. A sputtered or ALD film isn't made so, and its structure may differ.", "known_errors": "At 34 sites r²SCAN's search was repeated with twice the effort and another seed. Of their 60 forms, 49 kept their energy within 0.05 eV. Seven came out lower, by up to 0.4 eV (about 30% of r²SCAN's gap), and four higher, by up to 0.75. Forms in five compositions were relaxed again in cells eight times as large, in r²SCAN at the lower cutoff and with no new search. Some bare vacancies then gave their electrons to the band, and fell by 0.4 to 1.5 eV (30% of r²SCAN's gap or more), so the small cell can hold forms that a film wouldn't. They were all three neutral ones whose filled level lay within 0.3 eV of the conduction edge, three of 13 from there to 0.7, and seven of nine at +1 within 0.6, but none of 13 deeper forms. With electrons kept at the defect, 39 levels moved by 0.05 eV (root mean square; 4% of that gap), and 81 formation energies by 0.06, but 20 others, in which more than five atoms move over 0.5 Å, by 0.18 (15%). At the same structures, 16 r²SCAN levels differed in VASP by 0.04 eV, and 40 formation energies by 0.07 (root mean squares; 3 and 5% of the gap). From each method's conduction edge, 29 levels lay on average 0.57 eV higher in r²SCAN than in the RPA with G₀W₀'s edge, and 0.40 higher in HSE06 (19 and 14% of G₀W₀'s gap). DD-PBE0's and HISS's differed from the RPA's by 2 and 5% of it (root mean squares), though their gaps are 17% wider. Where the ionised vacancy barely stays at its site, how far it settles depends on the search. ", "lab_check": "We found no measured thermodynamic level or formation energy of this defect in an amorphous film, so those and their trends with composition are unchecked. In crystalline ZnO, each method makes the vacancy deep, with no stable +1 charge, as is observed. Its filled level's depth there was 32% (1.0 eV) less than its absorption peak's energy in HSE06, which misses our bar of 0.8 eV, and 9 to 11% less in DD-PBE0 and HISS. With no bar set, 53 neutral vacancies' filled levels in amorphous InGaZnO₄ were compared with the mean optical depths of states in two sorts of transistor, which were put down to vacancies only by comparison with DFT. On average HSE06's were 17 and 31% too shallow, DD-PBE0's 36 and 13% too deep, and HISS's within 15%. HSE06's gap of amorphous InGaZnO₄ is 21% under measured ones, and DD-PBE0's and HISS's are 8 to 9% over.", "cell": {"atoms": "In42 Ga14 Zn14 O98", "side_Å": 12.97, "film's_density_g/cm³": 6.27}, "site": "cell 8, site 110 (In2Zn2), an O that was chosen at random, apart from its cell's others", "that_O_in_the_perfect_film": {"its_metals_(and_how_many_O_each_has)": "Zn at 1.94 Å (5 O), Zn at 1.95 Å (4 O), In at 2.17 Å (6 O), In at 2.40 Å (6 O)", "Bader_charge_e": -1.3, "electron's_potential_energy_over_the_mean_at_O_eV": 0.33, "atoms_within_3.5_Å_xyz": "O 0.00 0.00 0.00; Zn -1.84 0.38 -0.50; Zn 1.36 -1.40 -0.03; In 1.35 1.56 0.68; In -1.20 -1.62 1.30; O -2.23 0.23 1.61; O 2.34 -0.28 1.46; O -2.27 -1.68 -0.75; O 0.18 -2.89 0.39; O 2.44 1.52 -1.15; O 0.41 1.88 2.54; O -2.19 2.35 -0.59; O 2.95 -1.32 -1.03; O -0.22 -1.26 3.18"}, "cell's_gap_eV": {"r²SCAN": 0.95, "HSE06": 2.0, "DD-PBE0": 2.79, "HISS": 2.9, "HSE06, relaxed": 2.06}, "calculated_static_permittivity_in_the_correction": 13.9, "charges": [{"charge": "+2", "starting_structures": "28, of which 2 went to another place or bonding", "film's_change": {"furthest_move": "Zn by 0.70 Å", "move_over_0.5_Å": "1 Zn", "bonds_broken": "1 Ga–O"}, "atoms_within_3.5_Å_xyz": "Zn -2.14 0.24 -0.51; In 1.61 1.73 0.82; O -2.10 0.16 1.57; Zn 1.79 -1.91 0.22; O -1.95 -1.72 -0.56; O 2.26 -0.29 1.40; In -1.25 -1.83 1.50; O 0.29 -2.90 0.61; O 2.43 1.57 -1.10; O 0.41 1.80 2.49; O -2.12 2.25 -0.63; O 3.02 -1.26 -1.02; O -0.21 -1.29 3.24", "formation_energy_eV": {"r²SCAN": 3.0, "HSE06": 3.11, "DD-PBE0": 3.81, "HISS": 4.14, "HSE06, relaxed": 3.15}, "of_which_the_images'_correction_in_r²SCAN_eV": 0.4, "a_lower_form_one_hop_away": {"hop": "the vacancy moves", "barrier_in_r²SCAN_eV": 0.22, "formation_energy_eV": {"r²SCAN": 2.74, "HSE06": 2.86, "DD-PBE0": 3.57, "HISS": 3.88, "HSE06, relaxed": 2.91}}}, {"charge": "+1", "starting_structures": "5, of which 5 gave electrons to the conduction band", "no_form": "r²SCAN found none here, and the hybrids weren't tried."}, {"charge": "0", "starting_structures": "35, of which 8 gave electrons to the conduction band", "trapped_electrons": {"of_the_highest_filled_level": "Zn with 4 O has 20% (and gains 0.51 e), Zn with 3 O has 19% (and gains 0.49 e)", "closest_of_those_metals": "Zn–Zn at 2.73 Å, against 3.69 in the perfect film"}, "film's_change": {"furthest_move": "Zn by 0.55 Å", "move_over_0.5_Å": "1 Zn"}, "atoms_within_3.5_Å_xyz": "Zn 1.02 -1.00 -0.14; Zn -1.34 0.32 -0.47; In 1.47 1.71 0.70; O -2.10 0.16 1.52; In -1.29 -1.82 1.39; O 2.22 -0.21 1.41; O 0.24 -2.78 0.37; O -2.20 -1.76 -0.72; O -2.07 2.26 -0.55; O 0.40 1.90 2.49; O 2.48 1.59 -1.17; O 2.73 -1.27 -1.01; O -2.38 0.30 -2.40; O -0.23 -1.31 3.18", "trapped_electrons'_Kohn–Sham_level_eV": {"r²SCAN": -0.53, "HSE06": -1.01, "DD-PBE0": -1.72, "HISS": -1.47, "HSE06, relaxed": -1.03}, "formation_energy_eV": {"r²SCAN": 3.73, "HSE06": 3.53, "DD-PBE0": 3.57, "HISS": 4.02, "HSE06, relaxed": 3.53}}], "level_(+2/0)_from_the_conduction_edge_eV": {"r²SCAN": 0.37, "HSE06": 0.21, "DD-PBE0": -0.12, "HISS": -0.06, "HSE06, relaxed": 0.19}, "that_level_with_the_lower_forms_one_hop_away_eV": {"r²SCAN": 0.5, "HSE06": 0.33, "DD-PBE0": 0.0, "HISS": 0.07, "HSE06, relaxed": 0.31}, "stable_charge_at_the_conduction_edge,_before_any_hop": {"r²SCAN": "+2", "HSE06": "+2", "DD-PBE0": "0", "HISS": "0", "HSE06, relaxed": "+2"}, "those_methods_agree_on_it": false, "notes": ["At charge 0, r²SCAN's search found a way under 0.2 eV high on which it gives electrons to the conduction band.", "In DD-PBE0 and HISS, the other charge is the stable one after that hop."], "note_on_the_runs": "A run of rough relaxations has up to four, with the time of all and the steps of the longest.", "run_times": ["rough r²SCAN relaxations of a search, in our DFT code, 22 runs (167 to 168 atoms): 58 to 454 s each on 8 vCPUs (AMD EPYC).", "relaxations with a learned potential, and not DFT, 2 runs (167 atoms): 6 s each on one shared H100.", "r²SCAN relaxation and single point, in our DFT code, 3 runs (167 to 168 atoms): 224 to 304 s each on 8 vCPUs (AMD EPYC).", "single points in HSE06, DD-PBE0, HISS, with the search for lower states, in our DFT code, 3 runs (167 to 168 atoms): 39 to 66 s each on one H200.", "HSE06 relaxation and single point, in our DFT code, 3 runs (167 to 168 atoms): 23 to 29 s each on one H200.", "rough r²SCAN relaxations of a search, in our DFT code, 2 runs (167 atoms): 233 to 250 s each on 4 vCPUs (AMD EPYC).", "the molecule O₂ in each method, in our DFT code (2 atoms): 46 s on one H200.", "r²SCAN force constants by finite differences, in our DFT code (168 atoms): 255 s on 8 vCPUs (AMD EPYC).", "single points in r²SCAN, HSE06, DD-PBE0, HISS, with the search for lower states, in our DFT code (168 atoms): 119 s on one H200.", "single points in HSE06, with the search for lower states, in our DFT code (168 atoms): 42 s on one H200."]}